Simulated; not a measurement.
{"material": "ZrO2 with Pb on 3.12% of the cation sites and compensating vacancies on 1.56% of the O sites, stress-free", "series": ["ZrO2 with 1 X on cation sites and 1 anion vacancy, in a cell of 32 formula units, stress-free: the element X changes", "Fluorite oxides with 1 Pb on cation sites and 1 anion vacancy, in a cell of 32 formula units, stress-free: the host changes", "ZrO2 with n Pb on cation sites and n anion vacancies, in a cell of 32 formula units, stress-free: the number n changes"], "method": "Plane-wave PAW DFT in our DFT code, with static nuclei, in a neutral periodic cell of 32 formula units, Zr31PbO63. Structures were searched with the learned potential PET-MAD, which also proposed the steps, and relaxed on r²SCAN+rVV10's forces at the k-point (¼, ¼, ¼). Values in r²SCAN, PBEsol and LDA are each relaxed again in that functional, on its own lattice, and HSE06's are single points on the r²SCAN+rVV10 structures. Energies, gaps and charges are taken on four k-points that include Γ, after a search for lower electronic states, which also tries spin in the main method, and in the others if the gap is narrow. A gap is between the last filled and the first empty level there, a defect's included. The smooth cutoff is centred at 570 eV, or 510 eV in HSE06. The cell's edges are free and its angles held, but for the monoclinic phase's own. The polar phase's long axis is a, its polar and spacer layers alternate along b, and its polar axis is c. Space groups are those of the pure oxides. Each phase was tested for a plateau by relaxing its atoms further, towards 0.001 eV/Å, and then its cell if they moved, and any fall of over 0.5 meV per formula unit was kept. The cations are in one fixed quasi-random arrangement. Coordinations are Hoppe's effective ones, with their weighted bond lengths. PET-MAD tried each compensating vacancy or guest anion on each site in turn, separately in each stress-free phase. The search for the tetragonal phase leans against forms in which Hf and Zr lose their eighth bond, and of two searches for a sevenfold phase, one that keeps it whole is preferred to one that half collapses. Two cells' levels are lined up by the mean electrostatic potential at their O atoms. There is no vibrational, surface or interface energy.", "known_errors": ["The checks against measurements give mean differences, for r²SCAN+rVV10 unless another method is named. Our marks were set beforehand. A value's is in brackets, and changes between compositions or stresses have to be within 50% of their size, with 80% going the right way.", "The polar phase's lattice constants, against measured ones of HfO2 with Ce, Y or Zr and of ZrO2: 0.6% off on 16 values (mark 1%). This met our marks.", "The HSE06 gap, against a film of Hf0.5Zr0.5O2: 6% too high on 1 value (mark 10%). This met our marks.", "The tetragonal phase's energy over the monoclinic's at 0 K, against the heats of that change in hot HfO2 and ZrO2: 28% too high on 2 values (mark 30%); the change is 98% off. This missed our marks.", "Whether the dopants with which one lab found a high remanent polarisation (Y, La, Sr, Ba, Nd, Sm and Er) favour polar over monoclinic HfO2, at 6.25%, more than those with a low one (Al, Ga, In, Mg, Co and Ni): 42 of 42 pairs go the right way. This met our marks. The order within either group wasn't tested.", "Which way HfO2's phases move with more Y, Sr, Ba, Mg or Ce, against experiment: 5 of 6 go the right way. This met our marks. The wrong one is Mg's.", "Other dopants weren't checked, nor the effects of vacancies or strain.", "VASP's r²SCAN+rVV10 differs by 6% on 23 energies (of 36 meV per formula unit on average).", "In undoped crystals, on 33 energies (of 47 meV per formula unit on average), the differences from the RPA are 6% for r²SCAN+rVV10, 33% for r²SCAN, 13% for PBEsol, 35% for LDA and 50% for HSE06.", "A doped cell's stress-free phases are searched twice, the second time harder. So a lower form may remain.", "Another quasi-random arrangement of the dopants changed 84 energies between phases by 24% on average, and 28 meV per formula unit at most."], "energy_over_the_polar_phase_meV_per_formula_unit": {"monoclinic (P2₁/c)": {"r²SCAN+rVV10": -20.7, "r²SCAN": -35.1, "PBEsol": -38.0, "LDA": -25.8, "HSE06": -45.2, "methods_agree_on_the_sign": "yes"}, "antipolar orthorhombic (Pbca)": {"r²SCAN+rVV10": -10.6, "r²SCAN": -6.9, "PBEsol": -8.4, "LDA": -10.4, "HSE06": -4.3, "methods_agree_on_the_sign": "yes"}, "tetragonal (P4₂/nmc)": {"r²SCAN+rVV10": 26.1, "r²SCAN": 29.3, "PBEsol": 25.0, "LDA": 10.7, "HSE06": 30.0, "methods_agree_on_the_sign": "yes"}}, "lowest_of_these": {"r²SCAN+rVV10": "monoclinic", "r²SCAN": "monoclinic", "PBEsol": "monoclinic", "LDA": "monoclinic", "HSE06": "monoclinic"}, "changes": {"from": "ZrO2, stress-free", "the monoclinic (P2₁/c) phase's energy over the polar phase's, in meV per formula unit": {"r²SCAN+rVV10": 13.5, "r²SCAN": 15.3, "PBEsol": 14.7, "LDA": 13.7, "HSE06": 17.5, "methods_agree_on_the_sign": "yes"}, "the antipolar orthorhombic (Pbca) phase's energy over the polar phase's, in meV per formula unit": {"r²SCAN+rVV10": 3.2, "r²SCAN": 3.1, "PBEsol": 2.8, "LDA": 2.8, "HSE06": 3.1, "methods_agree_on_the_sign": "yes"}, "the tetragonal (P4₂/nmc) phase's energy over the polar phase's, in meV per formula unit": {"r²SCAN+rVV10": -0.7, "r²SCAN": -1.1, "PBEsol": -1.0, "LDA": 0.6, "HSE06": -1.7, "methods_agree_on_the_sign": "too close to tell"}, "the polar phase's gap, in eV": {"r²SCAN+rVV10": -0.99, "r²SCAN": -0.96, "PBEsol": -0.9, "LDA": -0.95, "HSE06": -1.35, "methods_agree_on_the_sign": "yes"}, "the polar phase's last filled and first empty levels, in eV": {"HSE06": [0.74, -0.61]}}, "phases": {"polar orthorhombic (Pca2₁)": {"search": "PET-MAD relaxed 91 starts, of which 89 kept this phase, and r²SCAN+rVV10 refined 2.", "r²SCAN+rVV10": {"a_b_c_A": [5.286, 5.056, 5.1], "volume_per_cation_site_A3": 34.08, "by_element": {"Pb": {"coordination": 5.9, "bond_A": 2.425, "bader_charge_e": 1.36}, "Zr": {"coordination": 6.6, "bond_A": 2.143, "bader_charge_e": 2.69}, "O": {"coordination": 3.4, "bond_A": 2.145, "bader_charge_e": -1.34}}, "mean_anion_shifts_from_fluorite_A": {"tetragonal_along_a": 0.357, "polar_along_c": 0.286, "antipolar_along_c": 0.284}, "rms_shift_from_the_pure_phase_A": 0.09}, "r²SCAN": {"a_b_c_A": [5.302, 5.069, 5.116]}, "PBEsol": {"a_b_c_A": [5.272, 5.047, 5.089]}, "LDA": {"a_b_c_A": [5.228, 5.012, 5.048]}, "gap_eV": {"r²SCAN+rVV10": 3.41, "r²SCAN": 3.44, "PBEsol": 2.97, "LDA": 2.95, "HSE06": 4.17}, "lowest_sites_found": [{"what": "anion vacancy", "bonded_sites": ["Pb", "Zr", "Zr"], "nearest_dopant_A": 2.0}]}, "monoclinic (P2₁/c)": {"search": "PET-MAD relaxed 91 starts, of which 91 kept this phase, and r²SCAN+rVV10 refined 4.", "r²SCAN+rVV10": {"a_b_c_A": [5.282, 5.116, 5.255], "angles_deg": [90.0, 90.0, 98.8], "volume_per_cation_site_A3": 35.08, "by_element": {"Pb": {"coordination": 5.6, "bond_A": 2.402, "bader_charge_e": 1.37}, "Zr": {"coordination": 6.7, "bond_A": 2.14, "bader_charge_e": 2.68}, "O": {"coordination": 3.4, "bond_A": 2.143, "bader_charge_e": -1.34}}}, "r²SCAN": {"a_b_c_A": [5.326, 5.146, 5.25], "angles_deg": [90.0, 90.0, 99.2]}, "PBEsol": {"a_b_c_A": [5.293, 5.121, 5.233], "angles_deg": [90.0, 90.0, 99.4]}, "LDA": {"a_b_c_A": [5.235, 5.075, 5.203], "angles_deg": [90.0, 90.0, 99.2]}, "gap_eV": {"r²SCAN+rVV10": 3.3, "r²SCAN": 3.29, "PBEsol": 2.85, "LDA": 2.84, "HSE06": 4.04}, "last_filled_and_first_empty_levels'_shifts_from_the_polar_phase_eV": {"HSE06": [0.09, -0.03]}, "lowest_sites_found": [{"what": "anion vacancy", "bonded_sites": ["Pb", "Zr", "Zr"], "nearest_dopant_A": 2.1}]}, "antipolar orthorhombic (Pbca)": {"search": "PET-MAD relaxed 91 starts, of which 91 kept this phase, and r²SCAN+rVV10 refined 2.", "r²SCAN+rVV10": {"a_b_c_A": [5.276, 5.026, 5.104], "volume_per_cation_site_A3": 33.84, "by_element": {"Pb": {"coordination": 6.1, "bond_A": 2.432, "bader_charge_e": 1.37}, "Zr": {"coordination": 6.7, "bond_A": 2.147, "bader_charge_e": 2.69}, "O": {"coordination": 3.4, "bond_A": 2.147, "bader_charge_e": -1.34}}}, "r²SCAN": {"a_b_c_A": [5.285, 5.041, 5.12]}, "PBEsol": {"a_b_c_A": [5.263, 5.017, 5.093]}, "LDA": {"a_b_c_A": [5.225, 4.98, 5.051]}, "gap_eV": {"r²SCAN+rVV10": 3.41, "r²SCAN": 3.45, "PBEsol": 2.98, "LDA": 2.95, "HSE06": 4.16}, "last_filled_and_first_empty_levels'_shifts_from_the_polar_phase_eV": {"HSE06": [0.01, 0.01]}, "lowest_sites_found": [{"what": "anion vacancy", "bonded_sites": ["Pb", "Zr", "Zr"], "nearest_dopant_A": 2.0}]}, "tetragonal (P4₂/nmc)": {"search": "PET-MAD relaxed 91 starts, of which 91 kept this phase, and r²SCAN+rVV10 refined 3.", "r²SCAN+rVV10": {"a_b_c_A": [5.213, 5.093, 5.093], "volume_per_cation_site_A3": 33.8, "by_element": {"Pb": {"coordination": 5.5, "bond_A": 2.382, "bader_charge_e": 1.35}, "Zr": {"coordination": 6.5, "bond_A": 2.15, "bader_charge_e": 2.69}, "O": {"coordination": 3.3, "bond_A": 2.152, "bader_charge_e": -1.35}}, "rms_shift_from_the_pure_phase_A": 0.14, "share_of_Hf_and_Zr_with_eight_bonds_of_those_that_vacancies_allow": 1.0}, "r²SCAN": {"a_b_c_A": [5.241, 5.106, 5.105]}, "PBEsol": {"a_b_c_A": [5.19, 5.082, 5.082]}, "LDA": {"a_b_c_A": [5.123, 5.043, 5.043]}, "gap_eV": {"r²SCAN+rVV10": 3.57, "r²SCAN": 3.57, "PBEsol": 3.1, "LDA": 3.11, "HSE06": 4.33}, "last_filled_and_first_empty_levels'_shifts_from_the_polar_phase_eV": {"HSE06": [0.18, 0.34]}, "lowest_sites_found": [{"what": "anion vacancy", "bonded_sites": ["Pb", "Zr", "Zr", "Zr"], "nearest_dopant_A": 2.1}]}, "non-polar orthorhombic (Pbcn)": {"search": "PET-MAD relaxed 155 starts, of which 76 kept this phase, and r²SCAN+rVV10 refined 5.", "not_found": "In r²SCAN+rVV10 it relaxed to a structure nearer to the polar phase. It ended 0.09 Å rms from the pure polar phase, with 0 atoms over 0.7 Å from its sites, and 7% of the way to the antipolar phase. That end lies at +0.0 meV per formula unit from the polar phase."}}, "r²SCAN+rVV10_structure_of_the_polar_phase": {"cell_A": [[10.573, 0.0, 0.0], [0.0, 10.113, 0.0], [0.0, 0.0, 10.201]], "fractional_positions": {"Pb": "0.0005 0.9800 0.9973", "Zr": "0.0185 0.0104 0.4980; 0.9867 0.2396 0.2450; 0.9856 0.2425 0.7510; 0.0162 0.5147 0.0015; 0.0172 0.5044 0.4986; 0.9847 0.7391 0.2573; 0.9906 0.7367 0.7346; 0.2344 0.0104 0.2503; 0.2354 0.0113 0.7502; 0.2609 0.2391 0.9982; 0.2665 0.2414 0.4990; 0.2352 0.5097 0.2496; 0.2359 0.5081 0.7513; 0.2701 0.7431 0.0007; 0.2696 0.7442 0.5013; 0.5157 0.0113 0.9998; 0.5176 0.0114 0.4995; 0.4833 0.2425 0.2489; 0.4849 0.2429 0.7495; 0.5118 0.5067 0.0003; 0.5167 0.5088 0.5020; 0.4840 0.7429 0.2524; 0.4864 0.7434 0.7502; 0.7356 0.0135 0.2473; 0.7360 0.0132 0.7470; 0.7638 0.2453 0.9999; 0.7688 0.2423 0.4986; 0.7349 0.5064 0.2535; 0.7372 0.5104 0.7534; 0.7506 0.7398 0.0112; 0.7648 0.7443 0.5026", "O": "0.1333 0.1430 0.1255; 0.1185 0.1474 0.3745; 0.1345 0.1452 0.6226; 0.1201 0.1523 0.8709; 0.0668 0.4129 0.1788; 0.1852 0.4102 0.4298; 0.0684 0.4123 0.6795; 0.1844 0.4156 0.9324; 0.1341 0.6498 0.1260; 0.1173 0.6430 0.3771; 0.1365 0.6447 0.6241; 0.1128 0.6518 0.8750; 0.0687 0.9090 0.2099; 0.1898 0.9149 0.4407; 0.0665 0.9123 0.6859; 0.2019 0.9082 0.9269; 0.3839 0.1064 0.1235; 0.3683 0.1070 0.3749; 0.3859 0.1081 0.6247; 0.3674 0.1076 0.8744; 0.3159 0.3407 0.1812; 0.4352 0.3415 0.4311; 0.3177 0.3426 0.6798; 0.4322 0.3411 0.9295; 0.3848 0.6058 0.1273; 0.3667 0.6074 0.3762; 0.3864 0.6072 0.6262; 0.3657 0.6079 0.8755; 0.3200 0.8420 0.1817; 0.4370 0.8420 0.4308; 0.3203 0.8415 0.6811; 0.4451 0.8385 0.9328; 0.6311 0.1466 0.1240; 0.6181 0.1451 0.3734; 0.6351 0.1478 0.6237; 0.6125 0.1439 0.8748; 0.5669 0.4093 0.1799; 0.6837 0.4098 0.4306; 0.5692 0.4131 0.6837; 0.6840 0.4155 0.9313; 0.6306 0.6421 0.1304; 0.6159 0.6454 0.3790; 0.6376 0.6453 0.6296; 0.6136 0.6441 0.8792; 0.5724 0.9072 0.1766; 0.6866 0.9119 0.4301; 0.5695 0.9113 0.6795; 0.6997 0.9140 0.9315; 0.8766 0.1135 0.1255; 0.8697 0.1050 0.3739; 0.8862 0.1078 0.6224; 0.8546 0.1270 0.8650; 0.8183 0.3440 0.1800; 0.9347 0.3406 0.4261; 0.8179 0.3464 0.6741; 0.9293 0.3564 0.9236; 0.8810 0.6080 0.1258; 0.8647 0.6069 0.3776; 0.8858 0.6040 0.6251; 0.8675 0.6399 0.8780; 0.8216 0.8438 0.1778; 0.9368 0.8356 0.4418; 0.8215 0.8429 0.6854"}}, "run_times": ["one phase's search with PET-MAD, and its r²SCAN+rVV10 relaxations in our DFT code, 10 runs (95 atoms): 231 to 4,201 s each on 8 vCPUs (AMD EPYC, Intel Xeon).", "tighter r²SCAN+rVV10 relaxations of the phases in our DFT code, 4 runs (95 atoms): 55 to 193 s each on 8 vCPUs (AMD EPYC, Intel Xeon).", "r²SCAN+rVV10 single points in our DFT code, with a search for lower electronic states and Bader charges (95 atoms): 607 s on 16 vCPUs (AMD EPYC).", "the phases, bands and saddle relaxed again in r²SCAN, in our DFT code, with steps from PET-MAD (95 atoms): 2,226 s on 8 vCPUs (Intel Xeon).", "tighter r²SCAN relaxations of the phases in our DFT code (95 atoms): 428 s on 8 vCPUs (Intel Xeon).", "r²SCAN single points in our DFT code, with a search for lower electronic states (95 atoms): 242 s on 16 vCPUs (AMD EPYC).", "the phases, bands and saddle relaxed again in PBEsol, in our DFT code, with steps from PET-MAD (95 atoms): 3,086 s on 8 vCPUs (Intel Xeon).", "tighter PBEsol relaxations of the phases in our DFT code (95 atoms): 132 s on 8 vCPUs (AMD EPYC).", "PBEsol single points in our DFT code, with a search for lower electronic states (95 atoms): 63 s on 16 vCPUs (AMD EPYC).", "the phases, bands and saddle relaxed again in LDA, in our DFT code, with steps from PET-MAD (95 atoms): 1,419 s on 8 vCPUs (Intel Xeon).", "tighter LDA relaxations of the phases in our DFT code (95 atoms): 253 s on 8 vCPUs (AMD EPYC).", "LDA single points in our DFT code, with a search for lower electronic states (95 atoms): 72 s on 16 vCPUs (AMD EPYC).", "HSE06 single points in our DFT code, with a search for lower electronic states (95 atoms): 1,729 s on 16 vCPUs (AMD EPYC).", "HSE06 single points in our DFT code, with a search for lower electronic states (95 atoms): 13 s on one H100."]}